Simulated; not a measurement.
{"formula": "Ba2YCu4O8", "space_group": "Cmmm", "property": "relaxed structure and ground state", "method": {"name": "optB86b-vdW", "program": "VASP 6.6.1", "in_general": "The crystal is relaxed with density functional theory in VASP, a plane-wave PAW code, using optB86b-vdW, a nonlocal van der Waals functional, with spin. DFT starts from a learned potential's guess (PET-MAD or PET-OMat) where that lies near the starting structure, and from the starting structure too where the guess goes far. A few collinear magnetic orders are tried wherever a moment survives, and the relaxation keeps the starting symmetry unless such an order lowers it. All this is at 0 K, for perfectly ordered crystals, without zero-point energy, spin–orbit coupling or a Hubbard U. VASP gives the energies, forces and stresses, and our own optimiser moves the atoms and the cell, with the stress corrected for the finite cutoff."}, "values": {"volume_Å3_per_atom": 13.43, "density_g_per_cm3": 6.14, "formation_energy_eV_per_atom": -1.855, "band_gap_eV": 0.0, "magnetic_order": "none"}, "structure": {"cell": {"a": 3.887, "b": 27.012, "c": 3.838}, "sites": [["Ba", "4i", 0, 0.1359, 0], ["Y", "2a", 0, 0, 0], ["Cu", "4j", 0, 0.287, 0.5], ["Cu", "4j", 0, 0.438, 0.5], ["O", "4i", 0, 0.4476, 0], ["O", "4j", 0, 0.0527, 0.5], ["O", "4j", 0, 0.2172, 0.5], ["O", "4j", 0, 0.3552, 0.5]], "relaxed_in": "optB86b-vdW", "starting_structure": "a measured one from the Crystallography Open Database", "before_relaxation": {"space_group": "Cmmm", "cell": {"a": 3.871, "b": 27.231, "c": 3.84}, "sites": [["Ba", "4i", 0, 0.135, 0], ["Y", "2a", 0, 0, 0], ["Cu", "4j", 0, 0.287, 0.5], ["Cu", "4j", 0, 0.4386, 0.5], ["O", "4i", 0, 0.4475, 0], ["O", "4j", 0, 0.0521, 0.5], ["O", "4j", 0, 0.2182, 0.5], ["O", "4j", 0, 0.3544, 0.5]]}}, "measured": ["Measured at 295 K: a = 3.871 Å, b = 27.231 Å and c = 3.840 Å (Lightfoot et al., Acta Crystallographica C, 1991; COD 1000031). The relaxed volume is 0.5% smaller. In the measured cell, the relaxed fractional coordinates put every atom within 0.03 Å of its measured place."], "notes_on_the_results": {"notes": ["Relaxed Ba₂YCu₄O₈: space group Cmmm, 15 atoms in the primitive cell, 13.43 Å³ per atom, 6.14 g/cm³", "Neighbours: Ba has 10 O at 2.74 to 2.98 Å. Y has 8 O (4 at 2.39 and 4 at 2.41 Å) [YO₈ cube]. Cu1 has 4 O (1 at 1.84, 1 at 1.89 and 2 at 1.95 Å) [CuO₄ square, angles 87 to 93°]. Cu2 has 5 O (2 at 1.94, 2 at 1.96 and 1 at 2.24 Å) [CuO₅ square pyramid]. O1 and O2 have 2 Cu at 1.94 to 1.96 Å (165° apart), 2 Y at 2.39 to 2.41 Å and 2 Ba at 2.96 to 2.98 Å. O3 has 3 Cu (1 at 1.89 and 2 at 1.95 Å) and 2 Ba at 2.92 Å. O4 has 2 Cu at 1.84 and 2.24 Å (180° apart) and 4 Ba at 2.74 Å. The shortest Cu–Cu distance is 2.79 Å, Y–Cu 3.20 Å, Ba–Cu 3.38 Å, Ba–Y 3.67 Å, Ba–Ba 3.84 Å and Y–Y 3.84 Å.", "Formation energy: −1.855 eV per atom, from bcc Ba (space group Im-3m), hcp Y (space group P6_3/mmc), fcc Cu (space group Fm-3m) and O₂ molecules.", "Magnetism: no moments. No lower state came from starting with parallel or opposed spins. The first, coarse run had moments, which died in the relaxation.", "Band gap (optB86b-vdW): none, so it is a metal. The density of states at the Fermi level, averaged over about 0.1 eV, is 0.25 per eV per atom."]}, "run_times": {"this_calculation": ["VASP, optB86b-vdW single point, 13 runs: from 52 s (15 atoms, 77 k-points, light settings) to 8.1 min (30 atoms, 70 k-points, spin-polarised, light settings) on 32 vCPUs, summing to 40 min.", "The learned potential PET-OMat, finite-difference Hessian to precondition DFT's relaxation, 3 runs (15 atoms): 9 to 10 s each on 4 vCPUs (AMD EPYC), summing to 29 s.", "VASP, optB86b-vdW relaxation, 3 runs (15 atoms, 3 steps): from 4.9 min (240 k-points) to 15 min (112 k-points, spin-polarised) on 32 vCPUs (AMD EPYC), summing to 30 min.", "VASP, optB86b-vdW single point with band energies (15 atoms, 196 k-points, bands at 129 k-points): 3.1 min on 32 vCPUs (Intel Xeon).", "Together these used 39 vCPU-hours."]}}